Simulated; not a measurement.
{"material": "amorphous SiO₂/largely crystalline HfO₂ with an oxide layer of 75% Sc and 25% Ga", "family": "dipole layers between amorphous silica and largely crystalline hafnia", "design": {"dopant": "Ga", "codopant": "Sc", "share": 75}, "added_cations_1e14_per_cm2": {"Ga": 1.81, "Sc": 5.44}, "method": "Learned potentials made this structure. NEP89 quenched the two films, and PET-MAD relaxed them, and then, with every mass set to 25 u, melted the middle of the stack at 5000 K, held it at 3200 K for 4.5 ps, cooled it to 1400 K in 9 ps and then to 100 K, and relaxed it. r²SCAN at 500 eV (PAW, Γ point, dipole correction) then relaxed it for up to 12 steps, towards 0.12 eV/Å. Atoms tagged 0 stayed where the potentials put them, and those tagged 2 moved as one body. The undoped stacks' and crystalline oxides' values were calculated beforehand in the DFT code, with the same PAW files. A threshold shift is the vacuum step of a blank, which is the same stack with a layer of HfO₂, less this stack's.", "check_against_measurements": "This method missed its check: for six elements, differences between mean shifts were 0.32 V off, where 0.25 was allowed and predicting no change gives 0.44. That supports a large change's direction, and not its size. The other quantities are unchecked. No measured shift was compared for Ga. Measured with Sc alone, in other stacks: −0.05 V for a whole film of its oxide, with fixed charge taken out (Adachi et al., ECS Transactions 11(4), 157, 2007).", "limits": "There is no silicon channel, gate metal or fixed charge, and the layer was put at the interface by hand. The potentials have no explicit long-range electrostatics. PET-MAD's energies favour large dipoles more than r²SCAN's do, so it probably exaggerates differences between layers. The slab's free faces can set its gap. The melt's height is fixed by an assumed volume for each oxide, which the added thickness mostly repeats.", "note": "This is one small glass. Its step scatters from glass to glass by 0.6 to 1.2 V, depending on the layer, so only the mean of many is a prediction. A state's shares are as the DFT code divides it among the atoms, and another division would give other shares.", "zero_of_the_shifts": "The blank only adds HfO₂ to HfO₂, which should shift nothing, yet its vacuum step lies 0.26 ± 0.05 V from that of the stack with no layer, for an unknown cause. So the zero of these shifts is unsure by about that much, and those from the blank were mostly more negative than the measured ones. This layer's mean shift is negative from the blank and positive from the stack with no layer, so the calculation doesn't show which way it moves a threshold.", "threshold_shift_of_all_cells_V": {"mean": -0.206, "standard_error": 0.065, "cells": 125, "mean_from_the_stack_with_no_layer": 0.062}, "r2SCAN": {"vacuum_step_hafnia_less_silica_eV": -3.311, "slab_gap_eV": 2.231, "highest_filled_state_shares": {"Si": 0.04, "O": 0.95, "Hf": 0.0, "Sc": 0.0, "Ga": 0.01}, "lowest_empty_state_shares": {"Si": 0.01, "O": 0.29, "Hf": 0.2, "Sc": 0.5, "Ga": 0.01}, "threshold_shift_V": 1.398, "largest_force_left_eV_per_angstrom": 0.11, "dopants": {"Ga": {"effective_coordination_number": 3.8, "oxygen_bond_angstrom": 1.829, "share_of_its_oxygens_on_Si": 0.62, "share_of_its_oxygens_on_Hf": 0.25}, "Sc": {"effective_coordination_number": 4.5, "oxygen_bond_angstrom": 2.083, "share_of_its_oxygens_on_Si": 0.48, "share_of_its_oxygens_on_Hf": 0.7}}, "Si_O_Si_bridges": 38, "oxygens_on_one_Si": 20, "O_O_bonds": 0}, "structure_from_the_learned_potentials": {"cell_angstrom": [10.5, 10.5, 29.0], "elements": "Si Si O O O O Si Si O Si Si Si O O Si O O O O O Si Si Si O Si Si O O Si Si O Si O O O O O Si Si O O O O O O O O O O O Si O Si O O O Si O O O Si O O O O O O O O Si Si O O O O O O O O Hf Hf O Hf Hf O O Hf O O Hf Hf O O O Hf O O O O O O O Hf O O Hf Hf Hf Hf O O Hf Hf O O O Hf Hf O O O O O O Hf O O Hf Hf O O O O Hf O O Hf O O O Hf O Hf O O O Sc O Sc O O Ga Ga O O O Sc Sc O O O O Sc Sc", "tags": "01010001011101111101010101100000111011110001101110110101101000011001101012222211222222211221121212121111111222211221222111212212121221111122111111111111111111111111", "positions_angstrom": [[0.085, 1.847, 6.444], [0.241, 9.133, 9.979], [5.733, 1.923, 9.107], [1.059, 2.622, 10.74], [9.48, 2.924, 5.813], [9.494, 8.159, 6.384], [8.336, 3.964, 6.44], [0.71, 1.255, 11.6], [6.788, 7.422, 6.154], [2.572, 2.717, 11.31], [6.871, 1.074, 9.921], [5.55, 9.06, 13.912], [6.843, 3.628, 5.865], [4.175, 5.88, 16.221], [3.889, 5.068, 12.309], [2.848, 3.827, 12.453], [5.376, 4.38, 12.184], [0.274, 5.599, 16.458], [8.656, 5.58, 6.336], [0.403, 8.201, 17.616], [0.212, 9.227, 6.735], [10.124, 4.909, 10.909], [4.4, 2.756, 8.712], [10.343, 4.603, 12.499], [8.275, 7.118, 6.816], [8.363, 7.403, 10.034], [0.365, 0.144, 10.544], [4.267, 8.167, 5.373], [3.259, 9.254, 6.123], [3.869, 7.798, 8.491], [1.657, 8.867, 6.012], [5.261, 3.991, 6.126], [8.454, 6.759, 16.225], [9.068, 6.121, 10.679], [1.074, 8.225, 11.006], [4.216, 2.88, 5.501], [4.515, 9.879, 14.854], [9.683, 6.136, 15.333], [6.28, 3.657, 13.29], [3.631, 3.02, 10.122], [1.594, 2.156, 5.895], [10.28, 0.24, 6.248], [2.362, 7.375, 8.919], [4.686, 8.143, 9.84], [3.824, 5.758, 13.803], [8.092, 7.309, 8.436], [8.338, 1.436, 9.312], [2.301, 1.282, 12.159], [6.901, 1.298, 11.519], [3.715, 9.208, 7.694], [9.543, 2.529, 19.024], [6.988, 7.584, 10.866], [5.203, 6.975, 6.052], [6.117, 4.769, 14.643], [8.313, 3.641, 8.02], [5.386, 9.007, 12.31], [5.865, 8.732, 10.726], [0.012, 2.103, 8.046], [9.179, 8.771, 10.23], [4.516, 6.73, 7.492], [3.172, 1.799, 6.172], [5.078, 5.465, 5.426], [3.427, 1.845, 7.783], [1.022, 5.244, 10.246], [9.42, 3.612, 10.243], [3.462, 0.288, 5.616], [4.916, 3.97, 7.739], [5.878, 2.204, 13.941], [6.447, 9.993, 9.884], [9.313, 2.744, 8.914], [5.01, 6.036, 14.857], [0.502, 9.185, 8.354], [8.921, 4.801, 14.855], [4.339, 4.349, 21.814], [1.863, 2.594, 23.572], [4.672, 6.099, 23.626], [9.921, 2.592, 23.627], [1.863, 6.096, 23.573], [5.817, 2.452, 16.708], [9.307, 5.996, 18.094], [3.229, 9.596, 22.099], [7.112, 9.597, 23.571], [5.817, 7.845, 23.201], [0.565, 4.341, 23.202], [4.339, 0.847, 21.815], [1.811, 7.846, 21.613], [0.564, 7.842, 23.2], [8.773, 1.258, 18.284], [8.242, 2.808, 19.997], [0.567, 0.842, 23.202], [8.48, 9.595, 22.099], [0.791, 3.045, 15.122], [8.191, 6.011, 19.913], [9.591, 0.843, 21.814], [4.146, 2.751, 17.922], [7.062, 7.842, 21.614], [5.709, 9.603, 19.778], [1.863, 9.594, 23.572], [5.65, 6.198, 19.809], [7.113, 6.098, 23.573], [0.408, 6.154, 19.403], [3.052, 9.571, 19.919], [6.694, 4.37, 19.52], [5.673, 7.761, 17.79], [7.778, 4.566, 17.782], [1.584, 7.875, 19.393], [1.423, 4.32, 19.546], [3.228, 6.098, 22.099], [5.814, 0.845, 23.201], [4.671, 9.595, 23.626], [7.109, 2.594, 23.571], [4.428, 9.462, 18.244], [9.647, 9.758, 18.288], [9.922, 6.093, 23.624], [1.812, 4.345, 21.616], [6.272, 10.328, 17.383], [8.478, 2.592, 22.1], [8.479, 6.093, 22.099], [4.669, 2.598, 23.627], [8.275, 9.724, 19.947], [0.39, 2.277, 19.899], [0.529, 9.612, 19.777], [9.589, 4.341, 21.815], [5.742, 2.364, 19.448], [3.229, 2.597, 22.099], [7.061, 0.844, 21.615], [3.096, 2.676, 16.174], [5.814, 4.346, 23.202], [9.758, 3.285, 13.794], [7.059, 4.347, 21.616], [8.342, 7.976, 18.25], [1.812, 0.847, 21.614], [9.59, 7.844, 21.812], [6.868, 7.826, 19.583], [0.749, 0.718, 17.735], [9.074, 9.545, 16.291], [6.926, 0.778, 19.401], [3.08, 7.923, 17.995], [4.34, 7.847, 21.812], [9.921, 9.593, 23.626], [1.853, 0.762, 19.454], [2.888, 6.086, 19.927], [4.207, 6.192, 18.289], [10.126, 3.926, 18.395], [3.555, 6.163, 11.256], [7.805, 3.402, 12.877], [1.566, 1.246, 15.935], [5.769, 7.519, 14.645], [2.074, 4.413, 15.901], [1.314, 10.041, 15.171], [2.568, 4.508, 17.893], [1.985, 6.738, 10.518], [0.221, 8.748, 15.692], [2.906, 2.645, 19.769], [9.995, 1.47, 12.706], [10.378, 7.343, 14.544], [7.364, 3.584, 16.006], [5.751, 0.854, 15.511], [8.368, 2.151, 15.076], [6.944, 9.895, 14.358], [3.48, 0.722, 17.951], [5.156, 4.439, 18.216], [7.386, 8.508, 16.362], [7.755, 1.196, 13.176]]}, "structure_after_r2SCAN": {"cell_angstrom": [10.5, 10.5, 29.0], "elements": "Si Si O O O O Si Si O Si Si Si O O Si O O O O O Si Si Si O Si Si O O Si Si O Si O O O O O Si Si O O O O O O O O O O O Si O Si O O O Si O O O Si O O O O O O O O Si Si O O O O O O O O Hf Hf O Hf Hf O O Hf O O Hf Hf O O O Hf O O O O O O O Hf O O Hf Hf Hf Hf O O Hf Hf O O O Hf Hf O O O O O O Hf O O Hf Hf O O O O Hf O O Hf O O O Hf O Hf O O O Sc O Sc O O Ga Ga O O O Sc Sc O O O O Sc Sc", "tags": "01010001011101111101010101100000111011110001101110110101101000011001101012222211222222211221121212121111111222211221222111212212121221111122111111111111111111111111", "positions_angstrom": [[0.085, 1.847, 6.444], [0.237, 9.166, 9.969], [5.733, 1.923, 9.107], [1.212, 2.704, 10.745], [9.48, 2.924, 5.813], [9.494, 8.159, 6.384], [8.336, 3.964, 6.44], [0.844, 1.308, 11.538], [6.788, 7.422, 6.154], [2.724, 2.722, 11.329], [6.899, 1.098, 9.847], [5.89, 9.401, 13.843], [6.843, 3.628, 5.865], [4.706, 6.335, 16.098], [3.98, 5.097, 12.316], [3.075, 3.763, 12.528], [5.53, 4.614, 12.083], [0.814, 6.06, 16.177], [8.656, 5.58, 6.336], [1.026, 8.692, 17.365], [0.212, 9.227, 6.735], [10.112, 4.96, 10.792], [4.4, 2.756, 8.712], [10.598, 4.748, 12.345], [8.275, 7.118, 6.816], [8.328, 7.419, 10.033], [0.341, 0.197, 10.55], [4.267, 8.167, 5.373], [3.259, 9.254, 6.123], [3.869, 7.798, 8.491], [1.657, 8.867, 6.012], [5.261, 3.991, 6.126], [9.003, 7.244, 15.988], [8.955, 6.098, 10.708], [1.091, 8.288, 11.006], [4.216, 2.88, 5.501], [5.123, 10.248, 15.034], [10.186, 6.56, 15.074], [6.556, 3.932, 13.119], [3.731, 3.104, 10.142], [1.594, 2.156, 5.895], [10.28, 0.24, 6.248], [2.362, 7.375, 8.919], [4.672, 8.187, 9.871], [4.004, 5.748, 13.871], [8.092, 7.309, 8.436], [8.368, 1.42, 9.263], [2.436, 1.255, 12.087], [6.959, 1.415, 11.433], [3.715, 9.208, 7.694], [10.181, 3.088, 18.782], [6.969, 7.666, 10.892], [5.203, 6.975, 6.052], [6.492, 5.117, 14.418], [8.313, 3.641, 8.02], [5.497, 9.356, 12.272], [5.868, 8.835, 10.705], [0.012, 2.103, 8.046], [9.188, 8.762, 10.239], [4.516, 6.73, 7.492], [3.172, 1.799, 6.172], [5.078, 5.465, 5.426], [3.427, 1.845, 7.783], [0.888, 5.362, 9.958], [9.466, 3.562, 10.273], [3.462, 0.288, 5.616], [4.916, 3.97, 7.739], [6.137, 2.494, 13.758], [6.494, 10.027, 9.815], [9.313, 2.744, 8.914], [5.347, 6.329, 14.646], [0.502, 9.185, 8.354], [9.396, 5.186, 14.696], [5.0, 4.911, 21.578], [2.523, 3.155, 23.336], [5.332, 6.66, 23.39], [10.582, 3.153, 23.39], [2.524, 6.658, 23.337], [6.335, 2.984, 16.521], [9.938, 6.552, 17.868], [3.889, 10.157, 21.863], [7.772, 10.159, 23.334], [6.477, 8.406, 22.964], [1.226, 4.903, 22.966], [5.0, 1.408, 21.579], [2.472, 8.408, 21.377], [1.225, 8.404, 22.964], [9.446, 1.815, 18.034], [8.903, 3.361, 19.773], [1.228, 1.404, 22.966], [9.14, 10.156, 21.863], [1.224, 3.394, 14.957], [8.85, 6.579, 19.692], [10.252, 1.405, 21.578], [4.69, 3.324, 17.693], [7.722, 8.404, 21.377], [6.336, 10.156, 19.534], [2.523, 10.156, 23.336], [6.317, 6.774, 19.592], [7.774, 6.659, 23.337], [1.056, 6.709, 19.162], [3.702, 10.12, 19.678], [7.32, 4.914, 19.306], [6.331, 8.311, 17.55], [8.373, 5.119, 17.582], [2.227, 8.421, 19.141], [2.045, 4.867, 19.312], [3.889, 6.66, 21.863], [6.475, 1.406, 22.965], [5.331, 10.156, 23.39], [7.77, 3.156, 23.335], [5.079, 10.015, 17.959], [10.314, 10.312, 18.019], [10.583, 6.654, 23.388], [2.472, 4.907, 21.38], [7.014, 10.885, 17.222], [9.139, 3.154, 21.864], [9.14, 6.655, 21.863], [5.329, 3.16, 23.391], [8.929, 10.284, 19.703], [1.04, 2.813, 19.632], [1.17, 10.144, 19.527], [10.25, 4.902, 21.579], [6.413, 2.923, 19.232], [3.89, 3.159, 21.863], [7.722, 1.406, 21.379], [3.637, 3.175, 15.935], [6.474, 4.908, 22.966], [10.094, 3.521, 13.733], [7.72, 4.908, 21.38], [8.998, 8.528, 18.01], [2.472, 1.409, 21.378], [10.251, 8.406, 21.576], [7.523, 8.407, 19.343], [1.437, 1.202, 17.484], [9.717, 10.051, 16.022], [7.567, 1.325, 19.142], [3.727, 8.485, 17.769], [5.001, 8.408, 21.576], [10.582, 10.154, 23.39], [2.512, 1.301, 19.214], [3.536, 6.629, 19.688], [4.875, 6.768, 18.084], [10.739, 4.506, 18.195], [3.402, 6.184, 11.378], [8.086, 3.674, 12.721], [2.194, 1.674, 15.644], [6.009, 7.786, 14.313], [2.589, 4.84, 15.619], [1.919, 10.449, 14.925], [3.123, 4.964, 17.653], [1.909, 6.752, 10.488], [0.817, 9.157, 15.401], [3.555, 3.187, 19.579], [10.196, 1.649, 12.696], [10.872, 7.765, 14.266], [7.826, 4.16, 15.846], [6.452, 1.356, 15.395], [8.579, 2.521, 14.973], [7.395, 10.139, 14.147], [4.153, 1.286, 17.755], [5.74, 4.979, 18.06], [8.033, 9.041, 16.118], [8.059, 1.475, 12.903]]}, "run_times": ["melt and quench of 2 cells with the learned potential PET-MAD, 64 runs (164 atoms): 4,152 to 5,146 s each on 4 vCPUs (AMD EPYC).", "r²SCAN relaxation, 127 runs (164 atoms): 97 to 1,127 s each on 16 vCPUs (AMD EPYC, Intel Xeon).", "HSE06 single point, 4 runs (164 atoms): 407 to 981 s each on 16 vCPUs (AMD EPYC, Intel Xeon)."]}